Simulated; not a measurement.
{"formula": "Sr3SiP4", "space_group": "Pnma", "property": "band gap under pressure", "method": {"name": "r²SCAN, from cells of slightly less and more volume with the shape and atoms relaxed, at 0 K", "program": "dft", "known_error": "In our tests of r²SCAN on nine mostly stiff crystals without moments, the gap's dE/d ln V was on average 1.0 eV from the measured one and its dE/dP 7 meV per GPa, though a soft crystal's error per GPa can be many times that."}, "notes": ["The remaining notes are on the crystal's structure and ground state.", "The gap in r²SCAN is typically 20 to 30% too narrow, by our tests."], "caution": "Some of these results are doubtful; see the notes after them.", "structure": {"cell": {"a": 8.101, "b": 10.204, "c": 9.522}, "sites": [["Sr", "4c", 0.1668, 0.25, 0.0823], ["Sr", "8d", 0.0408, 0.5482, 0.3106], ["Si", "4c", 0.2705, 0.25, 0.5473], ["P", "4c", 0.0496, 0.25, 0.4073], ["P", "4c", 0.2065, 0.25, 0.7695], ["P", "8d", 0.1247, 0.5461, 0.9676]], "relaxed_in": "r²SCAN", "starting_structure": "a calculated one from the Alexandria database"}, "values": {"gap_slope_with_pressure_meV_per_GPa": 13.2, "gap_slope_with_log_volume_eV": -0.63, "least_direct_gap_slope_with_log_volume_eV": null, "hydrostatic_bulk_modulus_GPa": 47.6}, "ground_state": {"method": "r²SCAN", "program": "dft", "energy_above_hull_meV_per_atom": 60, "band_gap_eV": 1.58, "magnetic_order": "none"}, "notes_on_the_results": {"notes": ["With 2% less and more volume (steps of 0.02 in ln V), and the shape and atoms relaxed, the pressure changes by +0.99 and −0.91 GPa, which is a bulk modulus of 47.6 GPa. Each 1% of volume changes a by 0.38%, b by 0.21% and c by 0.41%.", "The r²SCAN gap changes by +11 meV when squeezed and by −14 meV when stretched, so dE/d ln V is −0.63 eV and dE/dP is 13.2 meV per GPa.", "The least direct gap changes by 0 meV when squeezed and by −39 meV when stretched. Those make no single slope. The squeezed side alone gives a dE/d ln V of 0.00 eV and the stretched side −1.95, and neither counts as a result.", "A slope of under 1 eV in the volume is within the method's error, so even its sign is unsure."]}, "run_times": {"this_property": ["r²SCAN relaxation in a fixed cell, 6 runs (32 atoms, 54 k-points): from 23 s (1 step) to 2.1 min (8 steps) on 16 vCPUs (Intel Xeon), summing to 6.3 min.", "r²SCAN single point with band energies, 3 runs (32 atoms, 3×3×3 k-mesh): from 15 s (bands at 22 k-points) to 42 s (bands at 51 k-points) on 16 vCPUs (Intel Xeon), summing to 94 s.", "Together these used 2.1 vCPU-hours."]}}